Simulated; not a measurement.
{"formula": "Ba2AuP", "space_group": "Fm-3m", "property": "lattice thermal conductivity", "of": {"temperature_K": 600}, "method": {"name": "the phonons' Boltzmann equation with three-phonon, four-phonon and isotope scattering, and wave-like tunnelling between branches, on forces from r²SCAN+rVV10", "program": "The DFT code, phono3py 4.13 and FourPhonon 1.3, with our own scripts for the force constants", "known_error": "In our tests near 300 K, some in PBEsol, crystals that were too anharmonic for this method or had imaginary modes came out at 0.3 to 4 times the measured value."}, "notes": ["The crystal is taken as perfectly ordered, and any mixing of its elements on one kind of site, as in a solid solution, would usually lower the conductivity, and greatly if their masses differ widely.", "Wavevectors q are in the reciprocal axes of the conventional cell.", "The values leave out spin–orbit coupling."], "caution": "Some of these results are doubtful; see the notes after them.", "values": {"conductivity_W_per_m_K": null}, "structure": {"cell": {"a": 7.822}, "sites": [["Ba", "8c", 0.25, 0.25, 0.25], ["Au", "4a", 0, 0, 0], ["P", "4b", 0.5, 0.5, 0.5]], "relaxed_in": "r²SCAN+rVV10", "starting_structure": "a calculated one from the Alexandria database"}, "ground_state": {"method": "r²SCAN+rVV10", "program": "dft", "energy_above_hull_meV_per_atom": 33, "magnetic_order": "none"}, "notes_on_the_results": {"notes": ["The conductivity isn't settled, since in displacements as large as thermal motion's at 600 K the cubic forces are 32.5% of the harmonic ones, and we trust force constants of the lattice at rest only up to 30%. The fitted force constants give no imaginary phonon.", "Its phonons' widths are on average 8.0% of their frequencies, where we trust this perturbation theory only up to 8%. The solution itself came to 0.63 W/(m K), as a mean over directions. That and the figures below may be far off, and count as no values. In our tests, crystals that were too anharmonic mostly came out at 0.4 to 0.9 times their measured conductivities, but CuI at 4 times. The force constants were fitted to the forces in 72 randomly displaced supercells, with Born charges found by perturbation theory with r²SCAN.", "The heat capacity is 1.38 MJ/(m³ K). In displacements as large as classical thermal motion's, the cubic forces are 32% of the harmonic ones. The strongest bonds set that figure, which says little of a loosely held atom. Over all the modes, most of which carry little heat, the phonons' widths are on average 8.0% of their frequencies. Four-phonon collisions make 23% of the scattering of those that carry the heat.", "Half of the heat is carried by phonons below 58 cm⁻¹, and nine tenths below 107, in a spectrum that reaches 212 and whose widest gap runs from 122 to 146. Half is carried by free paths of over 2.2 nm, in modes that hold 5.7% of the heat capacity. Half is carried by phonons that are faster than 1.4 km/s, and half by those that live longer than 1.8 ps. These medians follow whichever modes still carry the heat, so more scattering can raise them.", "By frequency, in steps of 20 cm⁻¹ from zero, the shares of the heat are 24, 20, 8, 27, 8, 4, 0, 1 and 3%, with 4% above 180. By branch, counted from the lowest at each wavevector, the first 6 carry 13, 18, 17, 6, 13 and 13%, and the other 6 together 21%.", "These are the 8 modes with the largest shares of the heat on this mesh of 3,375 wavevectors, each with its number of equivalent wavevectors, its frequency, speed and lifetime, and their joint share: branch 3 at q = (2/15, 0, 0), ×6, 19 cm⁻¹, 3.2 km/s, 21 ps, 4.2%; branch 3 at q = (1/15, 1/15, 1/15), ×8, 16 cm⁻¹, 3.1 km/s, 13 ps, 3.6%; branch 2 at q = (2/15, 2/15, 0), ×12, 16 cm⁻¹, 1.8 km/s, 32 ps, 3.3%; branch 2 at q = (1/15, 1/15, 1/15), ×8, 10 cm⁻¹, 1.9 km/s, 32 ps, 3.2%; branch 1 at q = (1/15, 1/15, 1/15), ×8, 10 cm⁻¹, 1.9 km/s, 32 ps, 3.2%; branch 3 at q = (1/5, 1/15, 1/15), ×24, 30 cm⁻¹, 2.7 km/s, 5.3 ps, 2.4%; branch 3 at q = (2/15, 2/15, 0), ×12, 25 cm⁻¹, 2.9 km/s, 5.9 ps, 1.7%; branch 2 at q = (1/5, 1/15, 1/15), ×24, 17 cm⁻¹, 1.6 km/s, 8.9 ps, 1.4%. The modes nearest Γ also stand for the longer waves that the mesh misses, so their shares, and those of the lowest frequencies, depend on the mesh. The four-phonon rates are sampled at random, so the lifetime and share of a mode that is scattered mostly that way can be far off.", "It would be 29% higher without four-phonon scattering, the same with one isotope of each element, and 1% lower by relaxation times, which treat every collision as resisting the flow. Tunnelling between modes gives 18% of it, or 0.11 W/(m K), which is left out of the shares of the heat above. Our own correction for the longest sound waves, which phono3py's mesh samples poorly, gives 7% of the conductivity. In grains of 100 nm, whose walls scatter every phonon, it is 0.58 W/(m K), or 92% as much. That includes 0.11 W/(m K) of tunnelling, which was calculated again with the walls' scattering added to the modes' widths. Of the heat in those grains, tunnelling aside, half is carried below 62 cm⁻¹ and nine tenths below 111, and the lowest three branches carry 42%. Tunnelling isn't calculated again for the mean values without four-phonon scattering and with one isotope of each element, but is held at 0.11 W/(m K).", "By the fitted force constants, the lowest optical mode at Γ is 66 cm⁻¹, with 61% of its kinetic energy on Au and 36% on Ba; and the lowest mode of the waves that double the cell, at L, is 38 cm⁻¹, moving the atoms mostly across the wavevector, with 78% of its kinetic energy on Au and 22% on Ba. Under 40 cm⁻¹ the fit can be off by tens of cm⁻¹, and can hide a weak instability. A mode can be low because its atoms are heavy, so these shares needn't show which atom is held most loosely.", "At 600 K its phonons are strongly damped. Heat then also shifts their frequencies, which is left out, and can change the value by a third or more.", "A separate calculation of its harmonic spectrum, by frozen waves, found no imaginary mode at its own wavevectors.", "The remaining notes are on the crystal's structure and ground state.", "An estimate puts this formula's other structure higher. It rests on a stored DFT result in the DFT code's r²SCAN, shifted by a fit to the scale of the DFT code's r²SCAN+rVV10. Only the shift depends on a structure that a learned potential relaxed.", "At its size, the gap in r²SCAN+rVV10 is typically 20 to 40% too narrow, by our tests, and can be under half the real one."]}, "run_times": {"this_property": ["Drawing of randomly displaced supercells: 1 s on 4 vCPUs (AMD EPYC).", "r²SCAN+rVV10 single point, 50 runs: from 5 s (32 atoms, 2×2×2 k-mesh) to 22 s (32 atoms, 30 k-points) on 16 vCPUs, summing to 7.7 min.", "r²SCAN+rVV10 single point, 26 runs: from 12 s (16 atoms, 12 k-points) to 25 s (24 atoms, 2×2×2 k-mesh) on 4 vCPUs (AMD EPYC), summing to 8.0 min.", "r²SCAN DFPT permittivity and Born charges with their ground state (4 atoms, 6×6×6 k-mesh, 8×8×8 k-mesh for the density and further k-points of its own for the field's response): 49 s on 4 vCPUs (AMD EPYC).", "phono3py and FourPhonon, phonon Boltzmann transport with three-phonon scattering and randomly sampled four-phonon processes, after a fit of force constants to given forces (4 atoms, 3,375 three-phonon q-points): 1.9 min on 16 vCPUs (AMD EPYC).", "Together these used 3.1 vCPU-hours."]}}